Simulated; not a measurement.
{"formula": "Ba3CaPt", "space_group": "Pm-3m", "property": "optical response and colour of a metal", "method": {"name": "r²SCAN", "program": "dft", "known_error": "In our tests on 21 metals, its reflectance near 633 nm missed the measured one by 4 percentage points in the median, but by 19 to 28 in copper, TiN and AuAl₂, and in an earlier test by 38 in VN."}, "notes": ["The spectrum is that of independent particles, without local fields or spin–orbit coupling. The free electrons' damping isn't calculated, but taken as 0.1 eV. The transitions between bands are smeared by 0.1 eV, and their lifetimes, which would smooth peaks and dips, are left out.", "A reflectance is a flat surface's at normal incidence, and the colour is that of its mirror reflection in daylight. They and ε are means over polarisations. The film is free-standing and has that mean ε, and the sunlight is AM1.5G. The sphere is far smaller than the wavelength, and a value for a range is a mean over photon energy. The dip is the lowest clear local minimum from 390 to 750 nm, and its place is only rough.", "The lowest plasmon is taken as the first energy at which ε₁ rises through zero with an ε₂ under 2, or under 5 if that zero is sharp. The strongest peak of energy loss can lie far higher."], "structure": {"cell": {"a": 6.285}, "sites": [["Ba", "3c", 0, 0.5, 0.5], ["Ca", "1a", 0, 0, 0], ["Pt", "1b", 0.5, 0.5, 0.5]], "relaxed_in": "r²SCAN", "starting_structure": "a calculated one from the Alexandria database"}, "values": {"unscreened_plasma_energy_of_free_electrons_eV": 2.62, "lowest_plasmon_eV": 2.63, "interband_onset_eV": null, "width_of_clear_window_above_plasmon_eV": 0.0, "reflectance_percent": {"450 nm": 21, "550 nm": 59, "633 nm": 63, "650 nm": 65}, "permittivity_at_633_nm": {"ε1": -6.4, "ε2": 6.3}, "dip_in_reflectance": {"wavelength_nm": 460, "reflectance_percent": 20}, "interband_ε2": {"0.5 eV": 28, "0.75 eV": 30, "1 eV": 24, "1.25 eV": 27, "1.5 eV": 13, "2 eV": 6.0, "3 eV": 6.0, "5 eV": 3.2}, "plasmonic_quality_−ε1/ε2_at_633_nm": 1.0, "colour_CIELAB": {"L*": 79, "a*": -3, "b*": 38, "C*": 38}, "sunlight_absorbed_by_an_opaque_piece_percent": 45, "daylight_through_a_10_nm_film_percent": 63, "absorption_of_a_small_sphere_in_water_um2_per_um3": {"400 to 700 nm": 42, "700 to 1350 nm": 7.8}, "mean_interband_ε2_from_800_to_2500_nm": 25}, "ground_state": {"method": "r²SCAN", "program": "dft", "energy_above_hull_meV_per_atom": 62, "magnetic_order": "none"}, "notes_on_the_results": {"notes": ["The mean ε₁ first rises through zero at 0.53 eV, but with an ε₂ of 33 that is too damped to count as a plasmon. The lowest zero that is sharp, or has little loss, is the plasmon at 2.63 eV.", "Up to 8 eV, the mean ε₂ of the transitions between bands has local peaks of 5.9 at 3.0 eV and 5.2 at 3.9 eV. It is already over 1 at 0.3 eV, the lowest energy that is looked at, so no onset is given. It is over 1 at the plasmon, so no clear window, in which it would stay under 1, opens there.", "Between 0.5 and 5 eV, a small sphere of it in water absorbs with its most prominent peak at 2.32 eV, where its cross-section for each volume is 78 μm² per μm³ and ε is −3.0 + 3.1i. By 5 eV that cross-section has risen further, to 109. The sphere's plasmon needs ε₁ near −3.5 and a small ε₂."]}, "run_times": {"this_property": ["r²SCAN single point with independent-particle optics (5 atoms, 256 k-points, 119 bands, k·p interpolation between the k-points): 60 s on 4 vCPUs (Intel Xeon)."]}}